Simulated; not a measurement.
{"material": "Zr₂Ag on β-Ga₂O₃(001)", "family": "contacts to zinc oxide and gallium oxide", "design": {"semiconductor": "beta-Ga2O3", "face": "(001)", "contact": "Zr2Ag"}, "name": "Zr₂Ag on β-Ga₂O₃(001)", "semiconductor": "beta-Ga2O3", "semiconductor_face": "(001)", "contact": "Zr2Ag", "contact_structure": "relaxed from COD 1509570", "contact_space_group": "I4/mmm", "spin": "none, so any magnetic order is left out", "terminating_element": null, "segregated_element": null, "method": "Periodic cells of alternating semiconductor and contact, each with two interfaces and its own orientation of the contact, which takes the strain. The learned potential PET-MAD chose each cell's endings and arrangement. The DFT code then relaxed all but the semiconductor's middle in r²SCAN (PAW, 480 eV). A barrier joins r²SCAN's Fermi level to the bulk's HSE06 band edges through the electrostatic potential in that middle. It and the interface energy are means of the cell's two interfaces. The interface energy is against the bulk semiconductor and the strained contact, whose strain energy is the learned potential's, at the chemical potentials given, which are in the middle of any range that is left free, and against the pure element for any added atoms. That with no reservoir has each cell at the potentials that favour it least, of those that the two crystals allow. A relaxation has settled once its forces are under 0.12 eV/Å and the next step promises under 0.03 eV, or once they are under 0.35 eV/Å and two steps have gained under 0.03 eV.", "check_against_measurements": {"summary": "This method failed its comparison with measurements on such contacts. Against published electron barriers of 28 contacts on ZnO and β-Ga₂O₃, it was 0.57 eV off (root mean square), and 0.28 eV too low on average. The difference between two contacts was 0.75 eV off, which is worse than the 0.25 eV of predicting none, as it makes barriers vary with the metal far more than measured ones do. Compounds and interface energies are unchecked. That comparison came before the search was made to favour stoichiometric faces, and a rerun of most of its cases was still worse than predicting none. The calculated gaps of ZnO and β-Ga₂O₃ are only 2.50 and 4.19 eV, against a measured 3.35 (as quoted in Allen's thesis, University of Canterbury, 2008) and 4.88 (as quoted by Mock et al., Physical Review B 96, 245205, 2017), so hole barriers are probably too low. So these values are this method's, and aren't known to be a real contact's.", "properties": {}}, "notes": ["every interface is clean and at 0 K; the search lets the outer 3 to 4 Å of each crystal mix, which for a reactive metal can take up most or all of the contact, as that may be only 11 Å thick", "the search is short and can miss the lowest arrangement, and the barriers have no image lowering or band bending", "the k-mesh is shifted to leave out the zone's centre, so states at a band's very edge aren't sampled; a negative barrier means that the Fermi level lies in the band, and its size is rough", "in choosing the cells, any more or less O than a stoichiometric face has was priced at whichever end of the semiconductor's range of chemical potentials favours it least"], "caution": "Some of these results are doubtful; see the notes after them.", "electron_barrier_eV": -0.01, "hole_barrier_eV": 4.19, "hse06_band_gap_eV": 4.19, "interface_energy_J_per_m2": -4.52, "interface_energy_with_no_reservoir_J_per_m2": -2.38, "values_are": "means over the cells", "cells_without_a_result": 0, "barrier_standard_error_eV": 0.32, "barrier_standard_error_is": "from the difference between a cell's two interfaces", "chemical_potentials_against_the_elements_eV": {"Ga": -2.61, "O": -1.74, "Zr": -0.08, "Ag": -0.16}, "cells": [{"contact_face": "(101)", "contact_strains_percent": [-1.7, -6.8], "area_angstrom2": 37.2, "formula": "Ag8Ga32O56Zr20", "electron_barrier_eV": 0.03, "hole_barrier_eV": 4.15, "interface_energy_J_per_m2": -5.52, "rough_electron_barriers_at_the_semiconductors_upper_and_lower_faces_from_the_field_in_its_middle_eV": [-0.62, 0.68], "k_mesh": [4, 4, 1], "largest_force_eV_per_angstrom": 0.093, "relaxation_settled": true, "thickest_mixed_layer_angstrom": 0.6, "contact_atoms": 28, "contact_atoms_over_3.6_angstrom_from_the_semiconductors": 14, "structure_from_the_learned_potential": {"lattice_angstrom": [[-6.077, 0.0, 0.0], [1.519, -6.128, 0.0], [3.032, -2.199, 40.103]], "species": ["Zr", "Zr", "Ag", "Ag", "Zr", "Zr", "O", "O", "Zr", "Zr", "O", "O", "O", "O", "Ga", "Ga", "O", "O", "Ga", "Ga", "O", "O", "O", "O", "Ga", "Ga", "O", "O", "Ga", "Ga", "O", "O", "O", "O", "Ga", "Ga", "O", "O", "Ga", "Ga", "O", "O", "O", "O", "Ga", "Ga", "O", "O", "Ga", "Ga", "O", "O", "O", "O", "Ga", "Ga", "O", "O", "Ga", "Ga", "O", "O", "O", "O", "Ga", "Ga", "O", "O", "Ga", "Ga", "O", "O", "O", "O", "Ga", "Ga", "O", "O", "Ga", "Ga", "O", "O", "O", "O", "Ga", "Ga", "O", "O", "Ga", "Ga", "O", "O", "O", "O", "Zr", "Zr", "O", "O", "Zr", "Zr", "Ag", "Ag", "Zr", "Zr", "Zr", "Zr", "Ag", "Ag", "Zr", "Zr", "Zr", "Zr", "Ag", "Ag", "Zr", "Zr"], "cartesian_positions_angstrom": [[0.009, -5.866, -16.684], [-3.029, -5.866, -16.684], [-3.029, -1.791, -15.228], [0.009, -1.791, -15.228], [-1.514, -4.294, -14.564], [-4.552, -4.294, -14.564], [-4.558, -5.42, -12.881], [-1.52, -5.42, -12.881], [-4.556, -0.667, -12.51], [-1.518, -0.667, -12.51], [-0.001, -1.96, -11.865], [-3.039, -1.96, -11.865], [-0.0, -6.08, -10.64], [-3.039, -6.08, -10.639], [0.001, -2.776, -10.151], [-3.037, -2.776, -10.152], [-1.518, -3.787, -10.027], [-4.557, -3.787, -10.027], [-1.52, -5.677, -9.485], [-4.558, -5.677, -9.485], [-0.0, -1.464, -8.833], [-3.039, -1.464, -8.834], [0.0, -5.499, -8.131], [-3.038, -5.499, -8.131], [-1.52, -1.294, -7.412], [-4.558, -1.294, -7.412], [-4.558, -3.212, -7.177], [-1.52, -3.212, -7.177], [-0.0, -4.181, -6.791], [-3.039, -4.181, -6.791], [-0.0, -0.928, -6.279], [-3.039, -0.928, -6.279], [-3.039, -4.65, -5.04], [-0.0, -4.65, -5.04], [0.0, -1.377, -4.484], [-3.038, -1.377, -4.484], [-4.557, -2.371, -4.196], [-1.519, -2.371, -4.196], [-4.557, -4.28, -3.866], [-1.519, -4.28, -3.866], [0.0, -0.043, -3.178], [-3.038, -0.043, -3.178], [-3.038, -4.115, -2.462], [0.0, -4.115, -2.462], [-3.038, -6.005, -1.775], [0.0, -6.005, -1.775], [-4.557, -1.787, -1.445], [-1.519, -1.787, -1.445], [-3.038, -2.78, -1.156], [0.0, -2.78, -1.156], [-4.557, -5.652, -0.616], [-1.519, -5.652, -0.616], [-3.038, -3.248, 0.616], [0.0, -3.248, 0.616], [-4.557, -6.119, 1.156], [-1.519, -6.119, 1.156], [-4.557, -0.985, 1.445], [-1.519, -0.985, 1.445], [-4.557, -2.894, 1.775], [-1.519, -2.894, 1.775], [-4.557, -4.785, 2.462], [-1.519, -4.785, 2.462], [-3.038, -2.729, 3.178], [0.0, -2.729, 3.178], [-3.038, -4.619, 3.866], [0.0, -4.619, 3.866], [-4.557, -0.401, 4.196], [-1.519, -0.401, 4.196], [-3.038, -1.394, 4.484], [0.0, -1.394, 4.484], [-4.557, -4.254, 5.067], [-1.519, -4.254, 5.066], [-3.039, -1.841, 6.292], [-0.0, -1.841, 6.292], [-4.556, -4.72, 6.808], [-1.518, -4.72, 6.808], [-3.037, -5.685, 7.235], [0.001, -5.685, 7.235], [-4.558, -1.48, 7.408], [-1.52, -1.48, 7.408], [-4.557, -3.394, 8.172], [-1.518, -3.393, 8.172], [0.001, -1.32, 8.851], [-3.037, -1.32, 8.851], [0.001, -3.2, 9.493], [-3.037, -3.2, 9.493], [-3.038, -5.072, 10.088], [0.001, -5.072, 10.088], [-3.038, 0.005, 10.128], [0.001, 0.005, 10.128], [-1.518, -2.832, 10.81], [-4.556, -2.832, 10.81], [0.004, -0.622, 11.883], [-3.035, -0.622, 11.883], [0.001, -2.74, 12.482], [-3.038, -2.74, 12.482], [-4.556, -4.259, 13.18], [-1.518, -4.259, 13.18], [-3.036, -5.878, 13.207], [0.003, -5.878, 13.207], [0.006, -1.388, 15.023], [-3.032, -1.388, 15.023], [-1.514, -3.872, 15.442], [-4.552, -3.872, 15.442], [-1.514, 0.002, 17.016], [-4.553, 0.002, 17.016], [-3.031, -2.512, 17.668], [0.007, -2.512, 17.668], [-1.514, -4.522, 19.142], [-4.552, -4.522, 19.142], [-1.514, -0.942, 20.106], [-4.552, -0.942, 20.106], [-3.033, -3.25, 21.29], [0.006, -3.25, 21.29], [-1.513, -5.548, 22.45], [-4.551, -5.548, 22.45]]}, "structure_relaxed_in_r2scan": {"lattice_angstrom": [[-6.077, 0.0, 0.0], [1.519, -6.128, 0.0], [3.074, -2.165, 40.087]], "species": ["Zr", "Zr", "Ag", "Ag", "Zr", "Zr", "O", "O", "Zr", "Zr", "O", "O", "O", "O", "Ga", "Ga", "O", "O", "Ga", "Ga", "O", "O", "O", "O", "Ga", "Ga", "O", "O", "Ga", "Ga", "O", "O", "O", "O", "Ga", "Ga", "O", "O", "Ga", "Ga", "O", "O", "O", "O", "Ga", "Ga", "O", "O", "Ga", "Ga", "O", "O", "O", "O", "Ga", "Ga", "O", "O", "Ga", "Ga", "O", "O", "O", "O", "Ga", "Ga", "O", "O", "Ga", "Ga", "O", "O", "O", "O", "Ga", "Ga", "O", "O", "Ga", "Ga", "O", "O", "O", "O", "Ga", "Ga", "O", "O", "Ga", "Ga", "O", "O", "O", "O", "Zr", "Zr", "O", "O", "Zr", "Zr", "Ag", "Ag", "Zr", "Zr", "Zr", "Zr", "Ag", "Ag", "Zr", "Zr", "Zr", "Zr", "Ag", "Ag", "Zr", "Zr"], "cartesian_positions_angstrom": [[-0.014, -5.864, -16.581], [-3.053, -5.864, -16.581], [-3.066, -1.835, -15.224], [-0.028, -1.835, -15.224], [-1.525, -4.317, -14.53], [-4.563, -4.317, -14.53], [-4.551, -5.406, -12.84], [-1.512, -5.406, -12.84], [-4.554, -0.661, -12.542], [-1.516, -0.661, -12.542], [0.007, -1.948, -11.828], [-3.031, -1.948, -11.828], [0.008, -6.074, -10.623], [-3.031, -6.074, -10.622], [0.006, -2.762, -10.157], [-3.032, -2.762, -10.157], [-1.513, -3.769, -9.971], [-4.551, -3.769, -9.97], [-1.512, -5.674, -9.52], [-4.551, -5.674, -9.52], [0.006, -1.466, -8.799], [-3.034, -1.466, -8.798], [0.004, -5.498, -8.109], [-3.034, -5.498, -8.109], [-1.516, -1.276, -7.428], [-4.555, -1.276, -7.427], [-4.555, -3.192, -7.099], [-1.517, -3.192, -7.099], [0.002, -4.177, -6.797], [-3.036, -4.178, -6.797], [0.002, -0.914, -6.256], [-3.036, -0.915, -6.256], [-3.038, -4.634, -5.017], [0.0, -4.634, -5.017], [0.0, -1.377, -4.484], [-3.038, -1.377, -4.484], [-4.557, -2.371, -4.196], [-1.519, -2.371, -4.196], [-4.557, -4.28, -3.866], [-1.519, -4.28, -3.866], [0.0, -0.043, -3.178], [-3.038, -0.043, -3.178], [-3.038, -4.115, -2.462], [0.0, -4.115, -2.462], [-3.038, -6.005, -1.775], [0.0, -6.005, -1.775], [-4.557, -1.787, -1.445], [-1.519, -1.787, -1.445], [-3.038, -2.78, -1.156], [0.0, -2.78, -1.156], [-4.557, -5.652, -0.616], [-1.519, -5.652, -0.616], [-3.038, -3.248, 0.616], [0.0, -3.248, 0.616], [-4.557, -6.119, 1.156], [-1.519, -6.119, 1.156], [-4.557, -0.985, 1.445], [-1.519, -0.985, 1.445], [-4.557, -2.894, 1.775], [-1.519, -2.894, 1.775], [-4.557, -4.785, 2.462], [-1.519, -4.785, 2.462], [-3.038, -2.729, 3.178], [0.0, -2.729, 3.178], [-3.038, -4.619, 3.866], [0.0, -4.619, 3.866], [-4.557, -0.401, 4.196], [-1.519, -0.401, 4.196], [-3.038, -1.394, 4.484], [0.0, -1.394, 4.484], [-4.557, -4.271, 5.039], [-1.519, -4.271, 5.039], [-3.037, -1.85, 6.27], [0.002, -1.85, 6.27], [-4.556, -4.718, 6.81], [-1.518, -4.718, 6.81], [-3.037, -5.701, 7.166], [0.002, -5.701, 7.166], [-4.555, -1.497, 7.413], [-1.517, -1.496, 7.413], [-4.554, -3.394, 8.147], [-1.516, -3.394, 8.147], [0.004, -1.322, 8.824], [-3.034, -1.322, 8.824], [0.005, -3.2, 9.522], [-3.033, -3.2, 9.522], [-3.033, -5.092, 10.017], [0.006, -5.092, 10.017], [-3.033, -0.001, 10.119], [0.005, -0.001, 10.119], [-1.511, -2.842, 10.768], [-4.55, -2.842, 10.768], [0.005, -0.606, 11.868], [-3.034, -0.606, 11.868], [0.018, -2.713, 12.536], [-3.02, -2.713, 12.536], [-4.553, -4.272, 13.165], [-1.514, -4.272, 13.165], [-3.037, -5.886, 13.226], [0.002, -5.886, 13.226], [-0.019, -1.376, 15.075], [-3.057, -1.376, 15.075], [-1.522, -3.943, 15.417], [-4.56, -3.943, 15.417], [-1.545, 0.022, 17.103], [-4.583, 0.022, 17.103], [-3.042, -2.53, 17.656], [-0.004, -2.53, 17.656], [-1.545, -4.494, 19.218], [-4.583, -4.494, 19.218], [-1.49, -0.921, 20.116], [-4.528, -0.921, 20.116], [-3.039, -3.19, 21.405], [-0.001, -3.19, 21.405], [-1.558, -5.567, 22.43], [-4.596, -5.567, 22.43]]}}, {"contact_face": "(101)", "contact_strains_percent": [-2.8, -5.7], "area_angstrom2": 37.2, "formula": "Ag6Ga32O51Zr18", "electron_barrier_eV": -0.05, "hole_barrier_eV": 4.23, "interface_energy_J_per_m2": -3.53, "k_mesh": [4, 4, 1], "largest_force_eV_per_angstrom": 0.096, "relaxation_settled": true, "thickest_mixed_layer_angstrom": 3.8, "contact_atoms": 24, "contact_atoms_over_3.6_angstrom_from_the_semiconductors": 9, "structure_from_the_learned_potential": {"lattice_angstrom": [[-6.077, 0.0, 0.0], [1.519, -6.128, 0.0], [2.537, -2.92, 38.272]], "species": ["Ag", "Ag", "Zr", "O", "Zr", "O", "Zr", "O", "O", "Zr", "O", "Ga", "Ga", "Zr", "Ga", "O", "Ga", "O", "O", "O", "Ga", "Ga", "O", "O", "Ga", "Ga", "O", "O", "O", "O", "Ga", "Ga", "O", "O", "Ga", "Ga", "O", "O", "O", "O", "Ga", "Ga", "O", "O", "Ga", "Ga", "O", "O", "O", "O", "Ga", "Ga", "O", "O", "Ga", "Ga", "O", "O", "O", "O", "Ga", "Ga", "O", "O", "Ga", "Ga", "O", "O", "O", "O", "Ga", "Ga", "O", "O", "Ga", "Ga", "O", "O", "O", "O", "Ga", "Ga", "Ga", "Ga", "O", "O", "Zr", "Zr", "O", "O", "O", "O", "Zr", "Zr", "Zr", "Ag", "Ag", "Zr", "Zr", "Zr", "Zr", "Ag", "Ag", "Zr", "Zr", "Zr", "Zr"], "cartesian_positions_angstrom": [[-4.773, -1.756, -15.966], [-3.976, -4.636, -15.949], [-0.658, -0.632, -14.395], [-1.854, -2.365, -14.295], [-0.892, -4.188, -13.916], [1.061, -4.766, -13.755], [-3.557, -1.167, -13.471], [-2.369, -5.254, -13.146], [-5.579, -0.995, -12.663], [-4.029, -4.824, -11.935], [-3.699, -2.719, -11.92], [-0.576, -4.181, -10.897], [-2.105, -1.904, -10.834], [-5.326, -1.801, -10.705], [-2.176, -5.611, -9.814], [-3.507, -1.437, -9.429], [1.231, -5.505, -9.385], [-0.047, -1.39, -8.788], [-3.08, -5.505, -8.064], [-0.054, -5.584, -8.004], [-4.588, -1.28, -7.474], [-1.435, -1.256, -7.335], [-4.589, -3.218, -7.33], [-1.541, -3.17, -7.303], [-0.038, -4.143, -6.83], [-3.054, -4.111, -6.822], [0.051, -0.941, -6.238], [-3.05, -1.066, -6.347], [-3.037, -4.606, -5.07], [-0.011, -4.609, -5.068], [0.0, -1.377, -4.484], [-3.038, -1.377, -4.484], [-4.557, -2.371, -4.196], [-1.519, -2.371, -4.196], [-4.557, -4.28, -3.866], [-1.519, -4.28, -3.866], [0.0, -0.043, -3.178], [-3.038, -0.043, -3.178], [-3.038, -4.115, -2.462], [0.0, -4.115, -2.462], [-3.038, -6.005, -1.775], [0.0, -6.005, -1.775], [-4.557, -1.787, -1.445], [-1.519, -1.787, -1.445], [-3.038, -2.78, -1.156], [0.0, -2.78, -1.156], [-4.557, -5.652, -0.616], [-1.519, -5.652, -0.616], [-3.038, -3.248, 0.616], [0.0, -3.248, 0.616], [-4.557, -6.119, 1.156], [-1.519, -6.119, 1.156], [-4.557, -0.985, 1.445], [-1.519, -0.985, 1.445], [-4.557, -2.894, 1.775], [-1.519, -2.894, 1.775], [-4.557, -4.785, 2.462], [-1.519, -4.785, 2.462], [-3.038, -2.729, 3.178], [0.0, -2.729, 3.178], [-3.038, -4.619, 3.866], [0.0, -4.619, 3.866], [-4.557, -0.401, 4.196], [-1.519, -0.401, 4.196], [-3.038, -1.394, 4.484], [0.0, -1.394, 4.484], [-4.556, -4.206, 5.0], [-1.519, -4.262, 5.06], [-3.032, -1.87, 6.257], [-0.005, -1.836, 6.313], [-4.562, -4.658, 6.738], [-1.508, -4.722, 6.826], [0.04, -5.639, 7.139], [-3.072, -5.628, 7.189], [-1.538, -1.41, 7.421], [-4.524, -1.445, 7.45], [-4.562, -3.395, 8.139], [-1.561, -3.529, 8.303], [-3.004, -1.052, 8.634], [0.002, -1.303, 8.864], [-3.207, -4.023, 9.471], [-0.002, -3.188, 9.511], [-2.78, -1.681, 10.306], [-5.858, -0.083, 10.322], [-1.521, -0.537, 11.155], [-4.335, -0.904, 11.272], [-4.539, -3.11, 12.06], [-1.344, -6.011, 12.668], [0.141, -4.563, 12.976], [-2.856, -4.525, 12.871], [-3.053, -1.886, 13.214], [0.223, -1.96, 13.226], [-1.4, -3.059, 13.739], [-4.07, -4.998, 14.615], [-4.469, -1.886, 14.855], [-1.2, -0.989, 15.931], [-0.307, -4.07, 16.121], [-2.88, -3.17, 17.096], [-3.645, -0.013, 17.086], [-5.613, -2.203, 18.092], [-4.859, -5.311, 18.154], [-1.178, -4.318, 19.4], [-1.946, -1.225, 19.373], [-3.805, -3.384, 20.32], [-4.572, -0.342, 20.272], [-0.352, -2.473, 21.544], [0.465, -5.482, 21.694]]}, "structure_relaxed_in_r2scan": {"lattice_angstrom": [[-6.077, 0.0, 0.0], [1.519, -6.128, 0.0], [3.306, -2.818, 38.483]], "species": ["Ag", "Ag", "Zr", "O", "Zr", "O", "Zr", "O", "O", "Zr", "O", "Ga", "Ga", "Zr", "Ga", "O", "Ga", "O", "O", "O", "Ga", "Ga", "O", "O", "Ga", "Ga", "O", "O", "O", "O", "Ga", "Ga", "O", "O", "Ga", "Ga", "O", "O", "O", "O", "Ga", "Ga", "O", "O", "Ga", "Ga", "O", "O", "O", "O", "Ga", "Ga", "O", "O", "Ga", "Ga", "O", "O", "O", "O", "Ga", "Ga", "O", "O", "Ga", "Ga", "O", "O", "O", "O", "Ga", "Ga", "O", "O", "Ga", "Ga", "O", "O", "O", "O", "Ga", "Ga", "Ga", "Ga", "O", "O", "Zr", "Zr", "O", "O", "O", "O", "Zr", "Zr", "Zr", "Ag", "Ag", "Zr", "Zr", "Zr", "Zr", "Ag", "Ag", "Zr", "Zr", "Zr", "Zr"], "cartesian_positions_angstrom": [[-5.249, -1.833, -16.159], [-4.577, -4.696, -16.182], [-1.006, -0.699, -14.414], [-2.227, -2.399, -14.468], [-1.236, -4.215, -14.069], [0.702, -4.838, -13.882], [-3.913, -1.169, -13.563], [-2.659, -5.229, -13.162], [-5.844, -0.868, -12.665], [-4.431, -4.744, -12.059], [-4.121, -2.73, -12.147], [-1.056, -3.87, -11.067], [-2.114, -1.224, -11.219], [-5.421, -1.694, -10.682], [-2.606, -5.328, -9.802], [-3.586, -1.124, -9.843], [0.653, -5.361, -9.73], [0.054, -1.517, -8.71], [-2.909, -5.502, -7.956], [0.002, -5.572, -8.008], [-4.585, -1.199, -7.415], [-1.354, -1.23, -7.36], [-4.519, -3.156, -7.207], [-1.486, -3.137, -7.195], [0.029, -4.134, -6.853], [-3.001, -4.101, -6.793], [0.068, -0.848, -6.186], [-2.989, -1.048, -6.323], [-3.028, -4.598, -5.022], [0.001, -4.589, -5.054], [0.0, -1.377, -4.484], [-3.038, -1.377, -4.484], [-4.557, -2.371, -4.196], [-1.519, -2.371, -4.196], [-4.557, -4.28, -3.866], [-1.519, -4.28, -3.866], [0.0, -0.043, -3.178], [-3.038, -0.043, -3.178], [-3.038, -4.115, -2.462], [0.0, -4.115, -2.462], [-3.038, -6.005, -1.775], [0.0, -6.005, -1.775], [-4.557, -1.787, -1.445], [-1.519, -1.787, -1.445], [-3.038, -2.78, -1.156], [0.0, -2.78, -1.156], [-4.557, -5.652, -0.616], [-1.519, -5.652, -0.616], [-3.038, -3.248, 0.616], [0.0, -3.248, 0.616], [-4.557, -6.119, 1.156], [-1.519, -6.119, 1.156], [-4.557, -0.985, 1.445], [-1.519, -0.985, 1.445], [-4.557, -2.894, 1.775], [-1.519, -2.894, 1.775], [-4.557, -4.785, 2.462], [-1.519, -4.785, 2.462], [-3.038, -2.729, 3.178], [0.0, -2.729, 3.178], [-3.038, -4.619, 3.866], [0.0, -4.619, 3.866], [-4.557, -0.401, 4.196], [-1.519, -0.401, 4.196], [-3.038, -1.394, 4.484], [0.0, -1.394, 4.484], [-4.562, -4.232, 4.989], [-1.524, -4.285, 5.042], [-3.055, -1.902, 6.23], [-0.029, -1.868, 6.282], [-4.588, -4.692, 6.737], [-1.545, -4.747, 6.826], [0.006, -5.675, 7.092], [-3.1, -5.68, 7.114], [-1.567, -1.456, 7.423], [-4.554, -1.483, 7.441], [-4.593, -3.417, 8.105], [-1.635, -3.531, 8.258], [-3.045, -1.073, 8.6], [-0.029, -1.344, 8.825], [-3.297, -3.982, 9.496], [-0.067, -3.236, 9.519], [-2.832, -1.644, 10.308], [-5.904, -0.111, 10.283], [-1.551, -0.507, 11.104], [-4.365, -0.867, 11.24], [-4.576, -3.094, 12.27], [-1.472, -5.928, 12.647], [-0.126, -4.407, 12.829], [-2.905, -4.447, 12.944], [-3.016, -1.799, 13.199], [0.238, -1.843, 13.278], [-1.388, -2.945, 13.808], [-3.713, -4.838, 14.96], [-4.375, -1.835, 14.978], [-1.091, -0.873, 15.901], [-0.272, -4.146, 16.038], [-2.651, -3.058, 17.222], [-3.474, 0.008, 17.219], [-5.478, -2.179, 18.078], [-4.688, -5.252, 18.112], [-0.885, -4.268, 19.599], [-1.642, -1.147, 19.613], [-3.625, -3.394, 20.283], [-4.414, -0.321, 20.243], [0.008, -2.404, 21.706], [0.792, -5.428, 21.857]]}}], "notes_on_the_results": {"notes": ["in cells 1 and 2 one or more of the contact's atoms have at least four O neighbours, as in their oxide, which the mixed layer's thickness can miss; the barrier is that of this reacted interface", "in cells 1 and 2 the two interfaces together hold much more O than the semiconductor's formula gives, as the search could add and remove atoms; a real contact with less O to draw on could have another barrier", "at electron barriers under 0.31 eV the Fermi level is inside r²SCAN's own conduction band, whose electrons may hold the barrier up", "in 1 of its 2 cells the two crystals have mixed, so the interface isn't abrupt: the barrier there is that of the mixed layer found, and not of the contact's own crystal and face, and the interface energy includes the heat of that reaction, as far as this thin cell and short search let it go", "the search could add or remove atoms at the chemical potentials given, as if from a reservoir, and the interface energy includes what that gained; had the two crystals been their only source, with pure elements left over, the same cells would give −2.38 J/m², or less if those elements reacted in turn", "the valence edge is the highest level on the k-mesh, without spin–orbit coupling, so the gap and the hole barrier may be a little over this method's converged values"]}, "run_times": ["structure search with the learned potential PET-MAD, 3 runs (107 to 116 atoms): 498 to 598 s each on 16 vCPUs (AMD EPYC).", "r²SCAN relaxation, 2 runs (107 to 116 atoms): 100 to 270 s each on 16 vCPUs (Intel Xeon).", "r²SCAN single point (116 atoms): 384 s on 16 vCPUs (Intel Xeon).", "r²SCAN single point (107 atoms): 87 s on 16 vCPUs (Intel Xeon)."]}